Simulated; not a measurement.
{"material": "Pnma Co₂Si(001) on I4/mmm Cs₂HgO₂(110)", "family": "metals on semiconductors and insulators", "design": {"substrate": "Cs2HgO2", "film": "Co2Si", "fit": 1}, "method": "One abrupt interface between two stoichiometric slabs in vacuum, at 0 K, with the film strained to the substrate. Indices are on the axes of each space group's standard setting. Each crystal was relaxed beforehand in r²SCAN+rVV10 in VASP. The learned potential PET-MAD ranked its faces and endings, and with D3 chose the arrangement, and but for magnetic metals and some other magnets set the film's thinning and inner displacements and each slab's far face, which DFT holds as they are. r²SCAN+rVV10 in our DFT code (PAW, 480 eV, dipole correction) relaxed up to 6 Å on each side of the interface, and the same atoms of each slab alone, for up to three pairs of endings. The values are those of the pair with the highest work of separation less the cost of its two cuts, which is the potential's less what the bare slabs gain in DFT. Band edges are those of the unstrained bulk crystals in HSE06, plus any spin–orbit shift from r²SCAN in VASP, lined up by the atoms' potentials in each slab's middle, and followed to the interface along any field there.", "check_against_measurements": {"summary": "The barriers were compared with published measurements on 249 pairs, whatever face was measured and with a pair's two barriers related by its measured gap, and were 0.45 eV off for electrons and 0.53 for holes (root mean square), with the largest misses on wide gaps. Their differences between two substrates under one metal beat predicting none, though for electrons only narrowly without the gaps of over 5 eV, but those between two metals on one substrate didn't: they were 0.44 eV off against 0.38, though 70% of those measured at 0.2 eV or more had the right sign. The works were compared with those of 62 pairs, mostly from liquid drops on ceramics or glass and then raised by 28% (the median by which the solid metals' calculated surface energies exceed their liquids' measured surface tensions), and were 0.76 J/m² too high on average, most of all on nitrides, SiC and diamond, and their differences were worse than predicting none (1.04 against 0.54 J/m²). The dipole is unchecked. Where two metals' barriers were calculated to differ by 0.65 eV or more, the measured difference was typically a third of that, so a ranking of metals is the calculation's, and may not hold in real contacts. The 25 electron barriers that were calculated at 0.6 eV or less, with 1.5 eV or more for holes, were 0.5 eV too low on average. About a fifth of the library was added after this comparison: most of its magnets, ordered alloys and semimetals, every crystal of over 24 atoms, and those with Pr, Nd or a noble gas. Eleven electron barriers with those metals, seven of them Cr's, were then 0.77 eV off, or 0.43 without Cr on BN, which was 2.2 eV too low. Three more were stopped unfinished.", "properties": {"electron barrier": {"bar": "missed, with an error in a change of substrate of 0.63 eV, against a bar of 0.40 and 1.31 for predicting no change", "least_change_taken_as_resolved": "0.65 eV"}, "hole barrier": {"bar": "missed, with an error in a change of substrate of 0.80 eV, against a bar of 0.40 and 1.71 for predicting no change", "least_change_taken_as_resolved": "0.8 eV"}}, "failed": {"a barrier's change between two metals on one substrate": "an error of 0.44 eV, against a bar of 0.40 and 0.38 for predicting no change", "work of separation": "an error in a change of 1.04 J/m², against a bar of 0.45 and 0.54 for predicting no change"}}, "known_limit": "Against measurements of liquid metals on crystals with a gap, this method's works of separation did worse than predicting no change. They are those of ideal, clean faces, and can be many times the measured ones, above all on diamond, SiC and nitrides. Our DFT code often warns that a k-mesh, which is shifted off Γ, lacks the crystal's symmetry. For 107 bulk crystals with that warning, the HSE06 gaps were within 0.1 eV of VASP's. Its effect on the slabs is untested.", "warnings": ["Co₂Si is taken to have no magnetic order, and so has no spin here, whether or not r²SCAN would give it a moment.", "Nothing tests how far the two crystals would react in time, or whether this interface could be grown. Other faces, endings or oxygen contents can give very different values."], "caution": "Some of these results are doubtful; see the notes after them.", "substrate": {"formula": "Cs2HgO2", "space_group": "I4/mmm", "lattice_lengths_A": [4.358, 4.358, 14.579], "face": "(110)", "cells_in_the_ending": 1, "outer_planes_before_relaxing": "Cs₂HgO₂, Cs₂HgO₂ at 3.1 Å", "on_the_relaxed_bare_face": "each element's outermost atom lies at a depth of 0.0 Å for Cs, 0.1 Å for Hg and 0.1 Å for O", "hse06_gap_eV": 3.41, "r2scan_rvv10_gap_without_spin_orbit_coupling_eV": 2.44, "spin_orbit_coupling_included": true, "bare_ionisation_energy_eV": 4.67, "bare_electron_affinity_eV": 1.26}, "film": {"formula": "Co2Si", "space_group": "Pnma", "lattice_lengths_A": [4.798, 3.659, 6.982], "face": "(001)", "cells_in_the_ending": 1, "outer_planes_before_relaxing": "CoSi, Co at 1.1 Å, Co at 1.5 Å, CoSi at 2.4 Å", "on_the_relaxed_bare_face": "each element's outermost atom lies at a depth of 0.0 Å for Co and 0.1 Å for Si", "note": "The lattice lengths are the unstrained crystal's, and the bare levels the strained film's.", "bare_work_function_eV": 4.95}, "fit": "5 cells of Co₂Si(001) on 2 of Cs₂HgO₂(110), with [1-10] along [1-10], in 89.8 Å² and 180 atoms; the film is strained by +4.8% and −2.3% in the plane and −0.9% along its normal", "values": {"electron_barrier_eV": 0.59, "hole_barrier_eV": 2.81, "work_of_separation_J_per_m2": 1.65, "shortest_distance_across_A": 1.65, "interface_dipole_eV": 3.1}, "standard_errors": {}, "definitions": {"electron_barrier_eV": "The substrate's conduction edge less the Fermi level.", "hole_barrier_eV": "The Fermi level less the substrate's valence edge.", "work_of_separation_J_per_m2": "The energy to part the interface into two relaxed slabs, with the film still strained.", "shortest_distance_across_A": "The shortest distance between an atom of the substrate and one of the film.", "interface_dipole_eV": "How far joining raises the film's levels against the substrate's, from where a common vacuum level puts them."}, "search": ["the learned potential PET-MAD, with D3's dispersion, relaxed 32 placings, and has a work of separation of 1.75 J/m² for this one", "Cs₂HgO₂ ends, before relaxing and in one cell of its face, in Cs₂HgO₂, Cs₂HgO₂ at 3.1 Å", "Co₂Si ends, before relaxing and in one cell of its face, in CoSi, Co at 1.1 Å, Co at 1.5 Å, CoSi at 2.4 Å"], "other_endings": [], "bonding": "shortest distance across 1.65 Å (Si–O, the film's atom first); contacts within 1.17 times their covalent radii and 0.7 Å of both atoms' shortest: Si–O 2.2 per nm² at 1.65 Å, Co–O 4.5 per nm² at 1.86–2.00 Å, Co–Hg 5.6 per nm² at 2.46–2.90 Å, Co–Cs 4.5 per nm² at 3.16–4.17 Å, Si–Cs 4.5 per nm² at 3.55–3.67 Å", "structure": {"cell_A": [[6.163, 0.0, 0.0], [0.0, 14.579, 0.0], [0.0, 0.0, 44.8]], "symbols": "Cs Cs Hg O O Cs Cs Hg O O Cs Cs Hg O O Cs Cs Hg O O Cs Cs Hg O O Cs Cs Hg O O Cs Cs Hg O O Cs Cs Hg O O Cs Cs Hg O O Cs Cs Hg O O Cs Cs Hg O O Cs Cs Hg O O Co Si Co Co Si Co Co Si Co Co Si Co Co Si Co Co Si Co Co Si Co Co Si Co Co Si Co Co Si Co Co Si Co Co Si Co Co Si Co Co Si Co Co Si Co Co Si Co Co Si Co Co Si Co Co Si Co Co Si Co Co Si Co Co Si Co Co Si Co Co Si Co Co Si Co Co Si Co Co Si Co Co Si Co Co Si Co Co Si Co Co Si Co Co Si Co Co Si Co Co Si Co Co Si Co Co Si Co Co Si Co Co Si Co Co Si Co Co Si Co", "substrate_atoms": 60, "positions_from_the_learned_potential_A": [[3.08, 4.85, 7.08], [6.16, 2.45, 7.07], [3.07, 0.01, 7.18], [3.07, 1.97, 7.2], [6.15, 5.33, 7.2], [6.16, 4.89, 10.22], [3.08, 2.41, 10.22], [6.16, 0.0, 10.14], [6.15, 1.97, 10.12], [3.08, 5.33, 10.13], [3.08, 4.89, 13.3], [6.16, 2.4, 13.3], [3.08, 0.0, 13.3], [3.08, 1.98, 13.3], [6.16, 5.31, 13.3], [0.0, 4.89, 16.38], [3.08, 2.4, 16.38], [0.0, 0.0, 16.38], [0.0, 1.98, 16.38], [3.08, 5.31, 16.38], [3.08, 4.92, 19.45], [0.01, 2.35, 19.45], [3.12, 14.57, 19.43], [3.09, 1.96, 19.42], [6.15, 5.33, 19.41], [6.11, 4.94, 22.43], [3.07, 2.39, 22.47], [5.48, 0.19, 23.43], [0.3, 2.24, 23.22], [2.72, 5.15, 23.18], [6.16, 12.14, 7.08], [3.07, 9.74, 7.07], [6.15, 7.3, 7.18], [6.15, 9.26, 7.2], [3.07, 12.62, 7.2], [3.08, 12.17, 10.22], [6.16, 9.7, 10.22], [3.08, 7.29, 10.14], [3.07, 9.26, 10.12], [6.16, 12.62, 10.13], [0.0, 12.18, 13.3], [3.08, 9.69, 13.3], [-0.0, 7.29, 13.3], [0.0, 9.27, 13.3], [3.08, 12.6, 13.3], [3.08, 12.18, 16.38], [6.16, 9.69, 16.38], [3.08, 7.29, 16.38], [3.08, 9.27, 16.38], [6.16, 12.6, 16.38], [6.16, 12.21, 19.39], [3.12, 9.65, 19.46], [6.16, 7.3, 19.43], [0.01, 9.28, 19.5], [3.1, 12.59, 19.48], [2.68, 12.59, 22.55], [0.34, 9.34, 22.58], [3.78, 7.06, 23.6], [2.81, 10.07, 23.96], [0.45, 11.77, 24.12], [2.25, 7.89, 37.73], [4.07, 6.47, 37.64], [2.58, 10.06, 36.89], [4.47, 8.59, 36.53], [2.43, 7.79, 35.58], [4.31, 6.28, 35.37], [3.14, 9.67, 34.53], [5.05, 8.14, 34.29], [3.01, 7.34, 33.44], [4.86, 5.89, 33.01], [3.22, 9.58, 32.23], [5.01, 8.2, 31.99], [2.47, 7.74, 31.07], [4.26, 6.35, 30.83], [2.62, 10.05, 30.03], [4.45, 8.6, 29.6], [2.44, 7.79, 28.75], [4.32, 6.25, 28.53], [3.14, 9.67, 27.55], [5.04, 8.13, 27.51], [3.0, 7.33, 26.5], [4.82, 5.8, 26.12], [3.61, 9.52, 25.29], [5.28, 8.06, 25.35], [4.72, 10.81, 37.73], [0.37, 9.39, 37.64], [5.05, 12.98, 36.89], [0.78, 11.51, 36.53], [4.9, 10.7, 35.58], [0.61, 9.2, 35.37], [5.6, 12.59, 34.53], [1.35, 11.06, 34.29], [5.48, 10.26, 33.44], [1.16, 8.8, 33.01], [5.69, 12.5, 32.23], [1.31, 11.11, 31.99], [4.93, 10.65, 31.07], [0.56, 9.27, 30.83], [5.09, 12.97, 30.04], [0.76, 11.51, 29.63], [4.89, 10.71, 28.76], [0.64, 9.17, 28.55], [5.67, 12.6, 27.65], [1.35, 11.08, 27.54], [5.52, 10.27, 26.56], [1.16, 8.73, 26.22], [5.79, 12.45, 25.37], [1.63, 10.89, 25.35], [3.48, 2.06, 37.73], [5.3, 0.64, 37.64], [3.82, 4.23, 36.89], [5.71, 2.76, 36.53], [3.66, 1.96, 35.58], [5.54, 0.45, 35.37], [4.37, 3.84, 34.53], [0.12, 2.31, 34.29], [4.24, 1.51, 33.44], [6.09, 0.05, 33.01], [4.46, 3.75, 32.23], [0.08, 2.37, 31.99], [3.7, 1.91, 31.07], [5.49, 0.52, 30.83], [3.86, 4.22, 30.05], [5.72, 2.76, 29.6], [3.67, 1.96, 28.79], [5.58, 0.45, 28.54], [4.41, 3.81, 27.72], [0.15, 2.3, 27.38], [4.25, 1.51, 26.54], [0.02, 0.11, 26.13], [4.58, 3.63, 25.52], [0.32, 2.41, 24.98], [1.02, 13.72, 37.73], [2.83, 12.3, 37.64], [1.35, 1.32, 36.89], [3.24, 14.42, 36.53], [1.2, 13.62, 35.58], [3.08, 12.11, 35.37], [1.91, 0.93, 34.53], [3.81, 13.98, 34.29], [1.78, 13.17, 33.44], [3.63, 11.72, 33.01], [1.99, 0.84, 32.23], [3.77, 14.03, 31.99], [1.24, 13.57, 31.07], [3.02, 12.18, 30.83], [1.39, 1.3, 30.05], [3.24, 14.43, 29.63], [1.2, 13.63, 28.8], [3.11, 12.1, 28.56], [1.95, 0.91, 27.7], [3.84, 13.99, 27.5], [1.81, 13.17, 26.58], [3.72, 11.77, 26.22], [2.16, 0.71, 25.48], [3.95, 13.9, 25.31], [5.95, 4.98, 37.73], [1.6, 3.55, 37.64], [0.12, 7.15, 36.89], [2.01, 5.67, 36.53], [6.13, 4.87, 35.58], [1.84, 3.36, 35.37], [0.67, 6.76, 34.53], [2.58, 5.23, 34.29], [0.55, 4.43, 33.44], [2.39, 2.97, 33.01], [0.76, 6.67, 32.23], [2.54, 5.28, 31.99], [0.0, 4.82, 31.07], [1.79, 3.43, 30.83], [0.15, 7.13, 30.04], [2.01, 5.67, 29.58], [6.13, 4.87, 28.79], [1.87, 3.35, 28.54], [0.69, 6.72, 27.68], [2.62, 5.2, 27.35], [0.54, 4.41, 26.53], [2.4, 2.94, 26.15], [0.89, 6.54, 25.46], [2.51, 5.01, 24.97]], "relaxed_positions_A": [[3.08, 4.85, 7.08], [6.16, 2.45, 7.07], [3.07, 0.01, 7.18], [3.07, 1.97, 7.2], [6.15, 5.33, 7.2], [6.16, 4.89, 10.22], [3.08, 2.41, 10.22], [6.16, 0.0, 10.14], [6.15, 1.97, 10.12], [3.08, 5.33, 10.13], [3.08, 4.89, 13.3], [6.16, 2.4, 13.3], [3.08, 0.0, 13.3], [3.08, 1.98, 13.3], [6.16, 5.31, 13.3], [0.0, 4.89, 16.38], [3.08, 2.4, 16.38], [0.0, 0.0, 16.38], [0.0, 1.98, 16.38], [3.08, 5.31, 16.38], [3.06, 4.96, 19.55], [-0.01, 2.35, 19.56], [3.07, 14.59, 19.37], [3.08, 1.98, 19.34], [6.14, 5.36, 19.32], [6.12, 4.93, 22.36], [3.06, 2.42, 22.42], [5.46, 0.32, 23.51], [0.3, 2.19, 23.05], [2.69, 5.2, 23.02], [6.16, 12.14, 7.08], [3.07, 9.74, 7.07], [6.15, 7.3, 7.18], [6.15, 9.26, 7.2], [3.07, 12.62, 7.2], [3.08, 12.17, 10.22], [6.16, 9.7, 10.22], [3.08, 7.29, 10.14], [3.07, 9.26, 10.12], [6.16, 12.62, 10.13], [0.0, 12.18, 13.3], [3.08, 9.69, 13.3], [0.0, 7.29, 13.3], [0.0, 9.27, 13.3], [3.08, 12.6, 13.3], [3.08, 12.18, 16.38], [6.16, 9.69, 16.38], [3.08, 7.29, 16.38], [3.08, 9.27, 16.38], [6.16, 12.6, 16.38], [6.12, 12.22, 19.45], [3.1, 9.7, 19.47], [6.15, 7.32, 19.35], [0.01, 9.3, 19.41], [3.05, 12.61, 19.4], [2.72, 12.63, 22.54], [0.29, 9.31, 22.55], [3.77, 6.94, 23.67], [2.81, 10.05, 23.88], [0.45, 11.76, 24.08], [2.27, 7.88, 37.68], [4.08, 6.46, 37.6], [2.6, 10.05, 36.85], [4.49, 8.58, 36.49], [2.44, 7.78, 35.54], [4.32, 6.27, 35.33], [3.15, 9.66, 34.48], [5.06, 8.13, 34.24], [3.02, 7.33, 33.4], [4.87, 5.87, 32.97], [3.24, 9.57, 32.19], [5.02, 8.19, 31.95], [2.48, 7.73, 31.02], [4.27, 6.34, 30.78], [2.65, 10.03, 29.97], [4.48, 8.58, 29.53], [2.45, 7.79, 28.7], [4.32, 6.24, 28.47], [3.14, 9.67, 27.48], [5.08, 8.1, 27.41], [3.01, 7.35, 26.41], [4.85, 5.8, 26.11], [3.63, 9.52, 25.21], [5.3, 8.06, 25.23], [4.73, 10.8, 37.68], [0.38, 9.37, 37.6], [5.06, 12.97, 36.85], [0.79, 11.49, 36.49], [4.91, 10.69, 35.54], [0.62, 9.18, 35.33], [5.62, 12.58, 34.48], [1.36, 11.05, 34.24], [5.49, 10.25, 33.4], [1.17, 8.79, 32.97], [5.7, 12.49, 32.19], [1.32, 11.1, 31.95], [4.95, 10.64, 31.02], [0.57, 9.25, 30.78], [5.12, 12.95, 29.98], [0.79, 11.49, 29.58], [4.88, 10.7, 28.71], [0.65, 9.17, 28.51], [5.68, 12.56, 27.59], [1.35, 11.08, 27.46], [5.51, 10.25, 26.5], [1.14, 8.71, 26.19], [5.74, 12.45, 25.3], [1.65, 10.87, 25.28], [3.5, 2.05, 37.68], [5.31, 0.63, 37.6], [3.83, 4.22, 36.85], [5.72, 2.75, 36.49], [3.68, 1.94, 35.54], [5.56, 0.44, 35.33], [4.38, 3.83, 34.48], [0.13, 2.3, 34.24], [4.26, 1.5, 33.4], [6.1, 0.04, 32.97], [4.47, 3.74, 32.19], [0.09, 2.35, 31.95], [3.72, 1.89, 31.02], [5.5, 0.51, 30.78], [3.89, 4.19, 29.98], [5.75, 2.73, 29.55], [3.66, 1.96, 28.73], [5.59, 0.45, 28.48], [4.44, 3.8, 27.65], [0.16, 2.27, 27.25], [4.25, 1.5, 26.45], [0.01, 0.07, 26.09], [4.59, 3.63, 25.44], [0.42, 2.49, 24.88], [1.03, 13.71, 37.68], [2.85, 12.29, 37.6], [1.36, 1.3, 36.85], [3.25, 14.41, 36.49], [1.21, 13.61, 35.54], [3.09, 12.1, 35.33], [1.92, 0.91, 34.48], [3.83, 13.96, 34.24], [1.79, 13.16, 33.4], [3.64, 11.71, 32.97], [2.0, 0.83, 32.19], [3.79, 14.02, 31.95], [1.25, 13.56, 31.02], [3.04, 12.17, 30.78], [1.42, 1.28, 29.99], [3.28, 14.41, 29.57], [1.2, 13.62, 28.74], [3.12, 12.1, 28.51], [1.94, 0.88, 27.64], [3.87, 13.98, 27.4], [1.82, 13.17, 26.51], [3.73, 11.77, 26.18], [2.13, 0.73, 25.41], [3.9, 13.88, 25.19], [5.96, 4.96, 37.68], [1.61, 3.54, 37.6], [0.13, 7.13, 36.85], [2.02, 5.66, 36.49], [6.14, 4.86, 35.54], [1.86, 3.35, 35.33], [0.69, 6.75, 34.48], [2.59, 5.22, 34.24], [0.56, 4.41, 33.4], [2.41, 2.96, 32.97], [0.77, 6.66, 32.19], [2.56, 5.27, 31.95], [0.02, 4.81, 31.02], [1.8, 3.42, 30.78], [0.18, 7.11, 29.98], [2.05, 5.65, 29.53], [6.14, 4.87, 28.73], [1.86, 3.35, 28.47], [0.75, 6.7, 27.63], [2.66, 5.18, 27.21], [0.54, 4.4, 26.46], [2.44, 2.93, 26.14], [0.89, 6.52, 25.4], [2.4, 4.92, 24.87]], "largest_force_eV_per_A": 0.021}, "notes_on_the_results": {"warnings": ["The joined cell has rearranged, moving an atom of O in Cs₂HgO₂ by 1.8 Å, and another search could end elsewhere.", "The crystals have begun to react or mix, and the values include that. These atoms have lost at least half of their shortest bonds to their own crystal, and are bonded to the other: 2 Hg of Cs₂HgO₂ (from O to Co) and 2 O of Cs₂HgO₂ (from Hg to Si).", "Co₂Si relaxed to a volume 6% under that of the measured structure from which it started."]}, "run_times": ["structure search with the learned potential PET-MAD and D3 (180 atoms): 586 s on 16 vCPUs (AMD EPYC).", "r²SCAN+rVV10 potentials and edges of a bulk crystal in our DFT code (5 atoms): 7 s on 16 vCPUs (AMD EPYC).", "HSE06 band edges of a bulk crystal in our DFT code (5 atoms): 11 s on 16 vCPUs (AMD EPYC).", "r²SCAN+rVV10 relaxation of a slab in our DFT code, 3 runs (60 to 180 atoms): 62 to 1,707 s each on 16 vCPUs (AMD EPYC).", "r²SCAN+rVV10 single point of a slab in our DFT code, 3 runs (60 to 180 atoms): 60 to 508 s each on 16 vCPUs (AMD EPYC)."]}